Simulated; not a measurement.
{"material": "amorphous Mg₀.₇Ta₀.₃O₁.₄₅ on Ge", "family": "amorphous insulators on silicon, germanium and other cubic channels", "design": {"channel": "Ge", "host": "Mg", "guest": "Ta", "share": 0.3, "nitrogen": 0}, "what": "one periodic stack of amorphous Mg₀.₇Ta₀.₃O₁.₄₅ and Ge(001), with two interfaces", "formula": "Mg42Ta18Ge88O103", "method": "A stack is periodic, with two abrupt interfaces on Ge(001), and has no native oxide, interlayer, hydrogen or fixed charge. The insulator has just enough extra anions to take the electrons of the faces' cut bonds. The insulator was melted and quenched between the faces by the learned potential PET-MAD, with every mass set to 25 u, under restraints that keep the channel whole, its back bonds free of anions, the anions apart and the film unpolarised. Then r²SCAN relaxed it for up to about eight steps at one k-point, with the channel's inner planes held, and lined up the two sides by the potentials at their atoms. The insulator's edges are medians over 6 cells of the glass alone, which PET-MAD quenched and r²SCAN relaxed. They are from PBE0 with 1/ε∞ of exact exchange, in one snapshot of PET-MAD's zero-point and 300 K vibrations. The channel's edges are HSE06's at r²SCAN's lattice, with the valence edge raised as spin–orbit coupling raises r²SCAN's. The code is our DFT code, but for the channel's lattice and spin–orbit shift and the glass's ε∞, which are VASP's.", "check_against_measurements": {"summary": "This method failed its check, against internal photoemission from one group on 12 channels and photoemission from seven groups on silicon. Between channels, a change in the insulator's conduction edge over the channel's valence edge was 0.68 eV off (root mean square), where 0.5 was allowed and predicting no change gives 0.70. A change of insulator was 0.69 eV off for electrons, against 0.64, and 0.87 for holes, against 0.92. Without silica, both were about twice as far off as predicting no change. Against internal photoemission, the conduction edges of insulators other than silica lay 0.5 eV too low on silicon, on average, and 0.5 eV too high on germanium. Barriers for holes were 0.7 eV too high on average, and Al₂O₃'s and HfO₂'s on silicon 0.9 to 2.3 eV too high. Nine of the alloy channels weren't compared, SiGe among them. The channel's gap, which the barrier for electrons subtracts, is unchecked, as are the density, the permittivity and the bonds.", "properties": {}}, "caveats": ["The potential feels no long-range field, and it sets where the ions near the interface end up, and so the interface's dipole. Melting eight pairs again in r²SCAN moved their mean barriers by up to 0.7 eV, and the standard errors leave that out.", "A stack has a gap if r²SCAN gives it over 0.3 eV at its one k-point. The others are averaged in, and the mean is unsound if they are the majority.", "By our own rule, a cell is partly crystallised if its cations' strongest Bragg peak is over half a perfect crystal's. Glassy ones have 0.15 to 0.4 of it, and some lie between.", "The hybrid's gaps of these glasses can miss those of real films by about 2 eV either way. Silica's is 9.9 eV against a measured 8.9 (Afanas'ev and Stesmans, 2000)."], "this_stack": {"electron_barrier_ev": 3.326, "hole_barrier_ev": 2.299, "r2scan_gap_at_one_k_point_ev": 0.308}, "mean_of_all_stacks": {"electron_barrier_ev": 2.639, "hole_barrier_ev": 2.986, "percent_with_a_gap": 90.0}, "partly_crystallised": false, "strongest_bragg_peak_of_the_cations": 0.179, "mean_atom_of_the_channel_faces": {"bonds_to_insulator_anions": 1.938, "bonds_to_insulator_cations": 0.062, "bonds_along_the_face": 0.0, "share_with_under_four_bonds": 0.062}, "largest_force_left_ev_angstrom": 0.046, "quench_ps": 14.4, "structure_from_learned_potential": {"lattice_angstrom": [[11.361, 0.0, 0.0], [0.0, 11.361, 0.0], [0.0, 0.0, 32.824]], "sites_fractional": [["Ge", 0.0402, 0.024, 0.4357], ["Ge", 0.2485, 0.2426, 0.4309], ["Ge", 0.0236, 0.5261, 0.4328], ["Ge", 0.2539, 0.7297, 0.4354], ["Ge", 0.5127, 0.0122, 0.4215], ["Ge", 0.7247, 0.2175, 0.4186], ["Ge", 0.5284, 0.5236, 0.4346], ["Ge", 0.7501, 0.7421, 0.4453], ["Ge", 0.1268, 0.3802, 0.3903], ["Ge", 0.3756, 0.1325, 0.3834], ["Ge", 0.1346, 0.8706, 0.3927], ["Ge", 0.3843, 0.624, 0.3891], ["Ge", 0.6218, 0.3795, 0.3861], ["Ge", 0.8896, 0.1149, 0.3881], ["Ge", 0.6363, 0.8584, 0.3908], ["Ge", 0.8718, 0.6325, 0.3924], ["Ge", 0.0036, 0.2531, 0.3466], ["Ge", 0.2487, 0.9981, 0.3462], ["Ge", 0.0007, 0.7522, 0.3485], ["Ge", 0.2549, 0.4995, 0.3469], ["Ge", 0.5006, 0.2556, 0.3432], ["Ge", 0.7526, 0.9935, 0.3469], ["Ge", 0.5026, 0.7511, 0.3459], ["Ge", 0.7557, 0.5035, 0.3467], ["Ge", 0.125, 0.125, 0.3028], ["Ge", 0.375, 0.375, 0.3028], ["Ge", 0.125, 0.625, 0.3028], ["Ge", 0.375, 0.875, 0.3028], ["Ge", 0.625, 0.125, 0.3028], ["Ge", 0.875, 0.375, 0.3028], ["Ge", 0.625, 0.625, 0.3028], ["Ge", 0.875, 0.875, 0.3028], ["Ge", 0.0, 0.0, 0.2596], ["Ge", 0.25, 0.25, 0.2596], ["Ge", 0.0, 0.5, 0.2596], ["Ge", 0.25, 0.75, 0.2596], ["Ge", 0.5, 0.0, 0.2596], ["Ge", 0.75, 0.25, 0.2596], ["Ge", 0.5, 0.5, 0.2596], ["Ge", 0.75, 0.75, 0.2596], ["Ge", 0.125, 0.375, 0.2163], ["Ge", 0.375, 0.125, 0.2163], ["Ge", 0.125, 0.875, 0.2163], ["Ge", 0.375, 0.625, 0.2163], ["Ge", 0.625, 0.375, 0.2163], ["Ge", 0.875, 0.125, 0.2163], ["Ge", 0.625, 0.875, 0.2163], ["Ge", 0.875, 0.625, 0.2163], ["Ge", 0.0, 0.25, 0.1731], ["Ge", 0.25, 0.0, 0.1731], ["Ge", 0.0, 0.75, 0.1731], ["Ge", 0.25, 0.5, 0.1731], ["Ge", 0.5, 0.25, 0.1731], ["Ge", 0.75, 0.0, 0.1731], ["Ge", 0.5, 0.75, 0.1731], ["Ge", 0.75, 0.5, 0.1731], ["Ge", 0.125, 0.125, 0.1298], ["Ge", 0.375, 0.375, 0.1298], ["Ge", 0.125, 0.625, 0.1298], ["Ge", 0.375, 0.875, 0.1298], ["Ge", 0.625, 0.125, 0.1298], ["Ge", 0.875, 0.375, 0.1298], ["Ge", 0.625, 0.625, 0.1298], ["Ge", 0.875, 0.875, 0.1298], ["Ge", 0.0059, 0.9935, 0.0882], ["Ge", 0.2536, 0.252, 0.084], ["Ge", 0.0008, 0.4996, 0.0841], ["Ge", 0.2528, 0.7465, 0.0839], ["Ge", 0.4994, 0.001, 0.0832], ["Ge", 0.7502, 0.2503, 0.0851], ["Ge", 0.5015, 0.4984, 0.0867], ["Ge", 0.7433, 0.7542, 0.0867], ["Ge", 0.1352, 0.3829, 0.0396], ["Ge", 0.38, 0.1287, 0.0376], ["Ge", 0.1208, 0.8695, 0.0416], ["Ge", 0.3827, 0.6204, 0.0418], ["Ge", 0.6253, 0.3793, 0.0414], ["Ge", 0.8843, 0.1197, 0.0475], ["Ge", 0.6253, 0.876, 0.0396], ["Ge", 0.8644, 0.6272, 0.0449], ["Ge", 0.0166, 0.234, 0.0046], ["Ge", 0.2225, 0.0204, 1.0], ["Ge", 0.9726, 0.7573, 0.0005], ["Ge", 0.2786, 0.4899, 0.9929], ["Ge", 0.4902, 0.2773, 0.9938], ["Ge", 0.776, 0.9895, 0.0016], ["Ge", 0.5142, 0.7337, 0.9967], ["Ge", 0.7312, 0.5236, 0.9975], ["O", 0.7763, 0.298, 0.4606], ["Mg", 0.4548, 0.7913, 0.5164], ["O", 0.0303, 0.5693, 0.8905], ["O", 0.6413, 0.4284, 0.8661], ["Mg", 0.8886, 0.9284, 0.9189], ["O", 0.7362, 0.3643, 0.7622], ["Mg", 0.339, 0.0973, 0.4969], ["O", 0.9839, 0.072, 0.9101], ["O", 0.1647, 0.743, 0.8003], ["Ta", 0.9293, 0.2107, 0.8655], ["O", 0.5647, 0.2115, 0.7174], ["O", 0.3125, 0.3721, 0.7477], ["Ta", 0.8762, 0.9497, 0.7103], ["Ta", 0.1444, 0.6224, 0.5571], ["O", 0.222, 0.9762, 0.8724], ["O", 0.7003, 0.4269, 0.6794], ["O", 0.2542, 0.5585, 0.9462], ["O", 0.3179, 0.2656, 0.4783], ["Mg", 0.1422, 0.6767, 0.9216], ["Mg", 0.757, 0.4373, 0.8203], ["O", 0.8739, 0.5748, 0.7389], ["Mg", 0.6001, 0.9067, 0.7706], ["Mg", 0.6544, 0.5807, 0.9142], ["Mg", 0.0125, 0.4554, 0.8416], ["Mg", 0.4133, 0.7004, 0.6116], ["Mg", 0.9024, 0.0827, 0.5316], ["Mg", 0.3365, 0.4404, 0.8071], ["Mg", 0.9428, 0.1881, 0.6883], ["O", 0.7293, 0.8965, 0.6046], ["O", 0.6426, 0.6198, 0.4562], ["O", 0.1641, 0.4068, 0.8182], ["Ta", 0.593, 0.8378, 0.8614], ["Mg", 0.996, 0.0913, 0.7765], ["Ta", 0.7266, 0.5073, 0.7338], ["O", 0.347, 0.0507, 0.6968], ["O", 0.8783, 0.8788, 0.9776], ["Mg", 0.757, 0.3505, 0.6295], ["Mg", 0.1029, 0.9333, 0.5293], ["O", 0.5705, 0.2681, 0.9459], ["O", 0.4105, 0.3132, 0.6716], ["Mg", 0.396, 0.6366, 0.9157], ["O", 0.7345, 0.5238, 0.6116], ["O", 0.1474, 0.1666, 0.7684], ["O", 0.412, 0.1181, 0.6143], ["O", 0.6257, 0.1126, 0.4415], ["O", 0.7435, 0.9372, 0.8825], ["O", 0.1743, 0.414, 0.6338], ["O", 0.3287, 0.7659, 0.4785], ["Mg", 0.8233, 0.7048, 0.788], ["O", 0.9956, 0.9994, 0.4855], ["Mg", 0.3542, 0.8865, 0.9104], ["O", 0.2616, 0.8905, 0.7399], ["Mg", 0.5943, 0.0309, 0.506], ["O", 0.9209, 0.3046, 0.641], ["Mg", 0.4815, 0.1272, 0.6717], ["O", 0.7378, 0.1097, 0.5199], ["O", 0.0246, 0.6523, 0.9668], ["O", 0.9264, 0.8155, 0.7492], ["O", 0.2441, 0.0209, 0.5385], ["O", 0.8945, 0.3302, 0.8268], ["O", 0.9263, 0.7981, 0.8307], ["O", 0.5399, 0.6645, 0.5486], ["O", 0.5516, 0.6955, 0.884], ["Ta", 0.1108, 0.8297, 0.755], ["O", 0.3867, 0.3467, 0.573], ["O", 0.0026, 0.7538, 0.6077], ["Mg", 0.355, 0.4066, 0.5142], ["O", 0.3415, 0.7776, 0.6622], ["O", 0.8999, 0.0423, 0.6609], ["Ta", 0.1541, 0.0851, 0.9106], ["Mg", 0.1963, 0.3207, 0.8722], ["O", 0.6726, 0.5964, 0.7792], ["Mg", 0.5081, 0.642, 0.7633], ["O", 0.7591, 0.4456, 0.5279], ["O", 0.529, 0.4993, 0.7227], ["O", 0.3671, 0.3641, 0.9805], ["O", 0.0906, 0.955, 0.7986], ["O", 0.2449, 0.2152, 0.9171], ["Mg", 0.6225, 0.5462, 0.5169], ["O", 0.4956, 0.8035, 0.7372], ["O", 0.0505, 0.3338, 0.7105], ["O", 0.0954, 0.7573, 0.527], ["O", 0.2354, 0.5238, 0.5272], ["O", 0.3939, 0.5946, 0.8011], ["Mg", 0.9397, 0.6892, 0.6997], ["O", 0.4849, 0.4779, 0.4828], ["Ta", 0.6599, 0.7843, 0.5706], ["Mg", 0.2089, 0.0597, 0.7288], ["O", 0.3675, 0.0965, 0.8074], ["Mg", 0.3299, 0.7293, 0.8264], ["O", 0.5497, 0.1904, 0.8705], ["O", 0.0057, 0.5347, 0.5691], ["O", 0.1098, 0.1219, 0.9798], ["O", 0.772, 0.4656, 0.9485], ["O", 0.1699, 0.112, 0.4471], ["O", 0.2421, 0.6625, 0.6002], ["O", 0.6309, 0.6354, 0.9771], ["Mg", 0.9601, 0.4537, 0.9348], ["Ta", 0.4612, 0.3468, 0.7245], ["O", 0.2142, 0.9327, 0.6171], ["O", 0.864, 0.122, 0.736], ["O", 0.4991, 0.3137, 0.7879], ["O", 0.8552, 0.822, 0.6713], ["O", 0.6158, 0.8698, 0.5235], ["O", 0.248, 0.9731, 0.9493], ["Ta", 0.9169, 0.6852, 0.8737], ["O", 0.3784, 0.3642, 0.8624], ["Ta", 0.7442, 0.28, 0.5162], ["Mg", 0.8918, 0.6159, 0.6069], ["Mg", 0.1056, 0.8532, 0.8474], ["O", 0.4289, 0.7708, 0.955], ["O", 0.6217, 0.0794, 0.7905], ["Ta", 0.0345, 0.4119, 0.6607], ["O", 0.1384, 0.6279, 0.4443], ["O", 0.105, 0.7433, 0.7032], ["O", 0.4965, 0.4969, 0.9242], ["Mg", 0.3435, 0.4132, 0.6289], ["O", 0.0202, 0.343, 0.8927], ["O", 0.5166, 0.9495, 0.8957], ["Ta", 0.5049, 0.1704, 0.8154], ["O", 0.8991, 0.2607, 0.5386], ["O", 0.5774, 0.288, 0.5276], ["Ta", 0.6195, 0.564, 0.6506], ["O", 0.7966, 0.7036, 0.5564], ["O", 0.9259, 0.3101, 0.9708], ["O", 0.5283, 0.9479, 0.669], ["O", 0.9898, 0.4587, 0.4769], ["O", 0.7849, 0.6915, 0.9044], ["Mg", 0.9421, 0.7905, 0.5528], ["O", 0.0198, 0.8075, 0.9], ["O", 0.7346, 0.0793, 0.9607], ["O", 0.5943, 0.7237, 0.6251], ["O", 0.4179, 0.8519, 0.5744], ["O", 0.4631, 0.537, 0.6337], ["Mg", 0.1602, 0.7725, 0.643], ["O", 0.7159, 0.9359, 0.7243], ["Mg", 0.6711, 0.843, 0.6673], ["O", 0.11, 0.169, 0.8563], ["Mg", 0.8247, 0.9392, 0.83], ["Mg", 0.9047, 0.9153, 0.6199], ["O", 0.4511, 0.9875, 0.4697], ["O", 0.7863, 0.2086, 0.8943], ["O", 0.7023, 0.8314, 0.8112], ["Mg", 0.6499, 0.0741, 0.9052], ["O", 0.6803, 0.6552, 0.6941], ["O", 0.6291, 0.2526, 0.6092], ["Ta", 0.3995, 0.8853, 0.6992], ["Ta", 0.5163, 0.3613, 0.8937], ["Mg", 0.9359, 0.4314, 0.5298], ["O", 0.9604, 0.5568, 0.6593], ["O", 0.4752, 0.8454, 0.8217], ["Ta", 0.3332, 0.9882, 0.5864], ["Mg", 0.7659, 0.2653, 0.9495], ["O", 0.9616, 0.9569, 0.5634], ["O", 0.0492, 0.9865, 0.722], ["O", 0.8729, 0.5726, 0.8306], ["Ta", 0.4997, 0.2276, 0.576], ["O", 0.8962, 0.0909, 0.8253], ["Mg", 0.1508, 0.3317, 0.7632], ["Mg", 0.7092, 0.1882, 0.7506], ["O", 0.4639, 0.0933, 0.5411], ["O", 0.28, 0.737, 0.8856], ["Mg", 0.2034, 0.0761, 0.8183]]}, "structure_after_r2scan": {"lattice_angstrom": [[11.361, 0.0, 0.0], [0.0, 11.361, 0.0], [0.0, 0.0, 32.824]], "sites_fractional": [["Ge", 0.0348, 0.0242, 0.4369], ["Ge", 0.2438, 0.2406, 0.4331], ["Ge", 0.0173, 0.5283, 0.4362], ["Ge", 0.2478, 0.7317, 0.4372], ["Ge", 0.5111, 0.0179, 0.4223], ["Ge", 0.7251, 0.2232, 0.4195], ["Ge", 0.5253, 0.5217, 0.4378], ["Ge", 0.7441, 0.74, 0.4503], ["Ge", 0.1233, 0.3808, 0.3917], ["Ge", 0.3719, 0.1349, 0.3834], ["Ge", 0.1318, 0.8729, 0.3933], ["Ge", 0.3833, 0.6258, 0.3913], ["Ge", 0.6214, 0.3835, 0.3871], ["Ge", 0.8878, 0.1176, 0.3889], ["Ge", 0.636, 0.8592, 0.392], ["Ge", 0.8677, 0.6366, 0.3926], ["Ge", 0.0029, 0.2527, 0.347], ["Ge", 0.2474, 0.9981, 0.3464], ["Ge", 0.0005, 0.7517, 0.3488], ["Ge", 0.2543, 0.5004, 0.3484], ["Ge", 0.5009, 0.2572, 0.3442], ["Ge", 0.7519, 0.9938, 0.3478], ["Ge", 0.5027, 0.7518, 0.3469], ["Ge", 0.7558, 0.5057, 0.3471], ["Ge", 0.125, 0.125, 0.3028], ["Ge", 0.375, 0.375, 0.3028], ["Ge", 0.125, 0.625, 0.3028], ["Ge", 0.375, 0.875, 0.3028], ["Ge", 0.625, 0.125, 0.3028], ["Ge", 0.875, 0.375, 0.3028], ["Ge", 0.625, 0.625, 0.3028], ["Ge", 0.875, 0.875, 0.3028], ["Ge", 0.0, 0.0, 0.2596], ["Ge", 0.25, 0.25, 0.2596], ["Ge", 0.0, 0.5, 0.2596], ["Ge", 0.25, 0.75, 0.2596], ["Ge", 0.5, 0.0, 0.2596], ["Ge", 0.75, 0.25, 0.2596], ["Ge", 0.5, 0.5, 0.2596], ["Ge", 0.75, 0.75, 0.2596], ["Ge", 0.125, 0.375, 0.2163], ["Ge", 0.375, 0.125, 0.2163], ["Ge", 0.125, 0.875, 0.2163], ["Ge", 0.375, 0.625, 0.2163], ["Ge", 0.625, 0.375, 0.2163], ["Ge", 0.875, 0.125, 0.2163], ["Ge", 0.625, 0.875, 0.2163], ["Ge", 0.875, 0.625, 0.2163], ["Ge", 0.0, 0.25, 0.1731], ["Ge", 0.25, 0.0, 0.1731], ["Ge", 0.0, 0.75, 0.1731], ["Ge", 0.25, 0.5, 0.1731], ["Ge", 0.5, 0.25, 0.1731], ["Ge", 0.75, 0.0, 0.1731], ["Ge", 0.5, 0.75, 0.1731], ["Ge", 0.75, 0.5, 0.1731], ["Ge", 0.125, 0.125, 0.1298], ["Ge", 0.375, 0.375, 0.1298], ["Ge", 0.125, 0.625, 0.1298], ["Ge", 0.375, 0.875, 0.1298], ["Ge", 0.625, 0.125, 0.1298], ["Ge", 0.875, 0.375, 0.1298], ["Ge", 0.625, 0.625, 0.1298], ["Ge", 0.875, 0.875, 0.1298], ["Ge", 0.0038, 0.9954, 0.0895], ["Ge", 0.2518, 0.2527, 0.0845], ["Ge", 0.9985, 0.501, 0.0853], ["Ge", 0.2503, 0.7485, 0.0854], ["Ge", 0.4976, 0.0013, 0.0844], ["Ge", 0.7486, 0.2507, 0.0866], ["Ge", 0.4992, 0.4996, 0.0876], ["Ge", 0.7415, 0.7538, 0.0875], ["Ge", 0.1277, 0.3812, 0.0408], ["Ge", 0.3765, 0.1272, 0.0385], ["Ge", 0.1185, 0.8724, 0.0435], ["Ge", 0.3759, 0.6197, 0.0434], ["Ge", 0.6238, 0.3787, 0.0431], ["Ge", 0.8779, 0.1176, 0.0491], ["Ge", 0.6201, 0.8734, 0.0409], ["Ge", 0.8629, 0.6276, 0.0458], ["Ge", 0.0083, 0.2313, 0.0071], ["Ge", 0.2172, 0.0211, 0.0018], ["Ge", 0.9698, 0.7633, 0.0037], ["Ge", 0.2702, 0.4883, 0.9956], ["Ge", 0.4841, 0.2787, 0.9974], ["Ge", 0.7692, 0.9876, 0.0039], ["Ge", 0.5073, 0.7305, 0.999], ["Ge", 0.7265, 0.5236, 0.9995], ["O", 0.7678, 0.2991, 0.4637], ["Mg", 0.4356, 0.7756, 0.522], ["O", 0.0148, 0.5616, 0.895], ["O", 0.6289, 0.4262, 0.87], ["Mg", 0.8792, 0.92, 0.9198], ["O", 0.7228, 0.354, 0.764], ["Mg", 0.3257, 0.0913, 0.4988], ["O", 0.9721, 0.0661, 0.9138], ["O", 0.1488, 0.7355, 0.8034], ["Ta", 0.9134, 0.2032, 0.8671], ["O", 0.5453, 0.1984, 0.7218], ["O", 0.2992, 0.363, 0.7513], ["Ta", 0.8594, 0.9412, 0.7123], ["Ta", 0.1289, 0.6112, 0.5592], ["O", 0.208, 0.9675, 0.8749], ["O", 0.6819, 0.4189, 0.6814], ["O", 0.2454, 0.5522, 0.9486], ["O", 0.3092, 0.2629, 0.481], ["Mg", 0.1325, 0.6709, 0.9233], ["Mg", 0.7374, 0.4334, 0.8219], ["O", 0.8576, 0.5681, 0.742], ["Mg", 0.5844, 0.9009, 0.7731], ["Mg", 0.6437, 0.5731, 0.9161], ["Mg", 0.9964, 0.4476, 0.8438], ["Mg", 0.3943, 0.6933, 0.6157], ["Mg", 0.8898, 0.0737, 0.5318], ["Mg", 0.3211, 0.4357, 0.8095], ["Mg", 0.9228, 0.1821, 0.6891], ["O", 0.7121, 0.8903, 0.6067], ["O", 0.6383, 0.6175, 0.4597], ["O", 0.1484, 0.3993, 0.8205], ["Ta", 0.5792, 0.8312, 0.8643], ["Mg", 0.9797, 0.0836, 0.7777], ["Ta", 0.7114, 0.4974, 0.736], ["O", 0.3286, 0.0426, 0.6993], ["O", 0.8723, 0.8798, 0.9801], ["Mg", 0.7416, 0.3491, 0.6299], ["Mg", 0.0888, 0.9224, 0.5309], ["O", 0.5604, 0.2671, 0.9494], ["O", 0.3971, 0.3049, 0.6744], ["Mg", 0.3867, 0.6313, 0.9182], ["O", 0.718, 0.5221, 0.6149], ["O", 0.1311, 0.159, 0.7704], ["O", 0.3961, 0.113, 0.617], ["O", 0.623, 0.1195, 0.4395], ["O", 0.7319, 0.9315, 0.8847], ["O", 0.1605, 0.4047, 0.635], ["O", 0.3138, 0.7713, 0.4818], ["Mg", 0.8079, 0.695, 0.7903], ["O", 0.9884, 0.9946, 0.4861], ["Mg", 0.3412, 0.8819, 0.9116], ["O", 0.2443, 0.8847, 0.7434], ["Mg", 0.5777, 0.0199, 0.5109], ["O", 0.9037, 0.299, 0.6423], ["Mg", 0.462, 0.1196, 0.6748], ["O", 0.7245, 0.098, 0.5203], ["O", 0.0297, 0.6601, 0.9718], ["O", 0.9083, 0.8088, 0.7523], ["O", 0.2289, 0.0125, 0.5399], ["O", 0.8754, 0.3238, 0.83], ["O", 0.9103, 0.7905, 0.8335], ["O", 0.523, 0.653, 0.5534], ["O", 0.5394, 0.6894, 0.8878], ["Ta", 0.0939, 0.8221, 0.7576], ["O", 0.3769, 0.3413, 0.5756], ["O", 0.9827, 0.7481, 0.6106], ["Mg", 0.3479, 0.4026, 0.517], ["O", 0.3213, 0.7705, 0.6658], ["O", 0.8858, 0.0334, 0.663], ["Ta", 0.1416, 0.0793, 0.9121], ["Mg", 0.1829, 0.3132, 0.8736], ["O", 0.658, 0.5816, 0.7831], ["Mg", 0.4945, 0.6329, 0.766], ["O", 0.7421, 0.4316, 0.5339], ["O", 0.5143, 0.4899, 0.7264], ["O", 0.3566, 0.3598, 0.9864], ["O", 0.0728, 0.9477, 0.8013], ["O", 0.233, 0.209, 0.9188], ["Mg", 0.6152, 0.5419, 0.5218], ["O", 0.4777, 0.797, 0.741], ["O", 0.0353, 0.3258, 0.7114], ["O", 0.0792, 0.7462, 0.5296], ["O", 0.2241, 0.5161, 0.5293], ["O", 0.3807, 0.5888, 0.8044], ["Mg", 0.9229, 0.6813, 0.7021], ["O", 0.4794, 0.4755, 0.4858], ["Ta", 0.6426, 0.776, 0.5741], ["Mg", 0.189, 0.0531, 0.7297], ["O", 0.3515, 0.0946, 0.812], ["Mg", 0.315, 0.7236, 0.8284], ["O", 0.5347, 0.1879, 0.8744], ["O", 0.991, 0.5232, 0.5731], ["O", 0.1028, 0.1209, 0.983], ["O", 0.7647, 0.4632, 0.9511], ["O", 0.1639, 0.1113, 0.4489], ["O", 0.2234, 0.6564, 0.6023], ["O", 0.6244, 0.633, 0.9803], ["Mg", 0.9458, 0.441, 0.9358], ["Ta", 0.4464, 0.3373, 0.7275], ["O", 0.1969, 0.9297, 0.6192], ["O", 0.8475, 0.1146, 0.7377], ["O", 0.4878, 0.3072, 0.7918], ["O", 0.836, 0.8137, 0.6738], ["O", 0.5947, 0.8578, 0.5263], ["O", 0.238, 0.9692, 0.9517], ["Ta", 0.9029, 0.6777, 0.8764], ["O", 0.3636, 0.3648, 0.8661], ["Ta", 0.7279, 0.2687, 0.518], ["Mg", 0.8764, 0.6086, 0.6103], ["Mg", 0.0901, 0.8463, 0.8495], ["O", 0.4181, 0.7658, 0.9583], ["O", 0.6081, 0.0709, 0.7951], ["Ta", 0.0201, 0.4038, 0.6616], ["O", 0.1336, 0.6285, 0.4448], ["O", 0.0871, 0.7371, 0.7059], ["O", 0.4863, 0.4907, 0.9293], ["Mg", 0.3296, 0.4039, 0.6315], ["O", 0.0065, 0.3339, 0.8944], ["O", 0.5058, 0.9438, 0.8994], ["Ta", 0.4911, 0.1642, 0.819], ["O", 0.8845, 0.2502, 0.54], ["O", 0.5598, 0.2706, 0.5277], ["Ta", 0.6013, 0.5579, 0.654], ["O", 0.778, 0.6943, 0.5586], ["O", 0.9136, 0.3036, 0.9737], ["O", 0.5107, 0.9405, 0.6726], ["O", 0.974, 0.476, 0.4817], ["O", 0.7729, 0.6875, 0.9079], ["Mg", 0.9251, 0.7803, 0.5548], ["O", 0.008, 0.7998, 0.9022], ["O", 0.7182, 0.0769, 0.9646], ["O", 0.5772, 0.7186, 0.6287], ["O", 0.3993, 0.8432, 0.5785], ["O", 0.4445, 0.5313, 0.6377], ["Mg", 0.1414, 0.7675, 0.6448], ["O", 0.6996, 0.929, 0.7273], ["Mg", 0.6527, 0.8361, 0.6707], ["O", 0.0948, 0.1604, 0.8585], ["Mg", 0.809, 0.9313, 0.8311], ["Mg", 0.8883, 0.9082, 0.6213], ["O", 0.4468, 0.9965, 0.4699], ["O", 0.7737, 0.2003, 0.8977], ["O", 0.6851, 0.8217, 0.8139], ["Mg", 0.6387, 0.0681, 0.9072], ["O", 0.6611, 0.6472, 0.6981], ["O", 0.6184, 0.2459, 0.6094], ["Ta", 0.3814, 0.8778, 0.7024], ["Ta", 0.5026, 0.3581, 0.8965], ["Mg", 0.9194, 0.4219, 0.5328], ["O", 0.9461, 0.5489, 0.6625], ["O", 0.4576, 0.8406, 0.8265], ["Ta", 0.317, 0.9823, 0.5883], ["Mg", 0.753, 0.2574, 0.9525], ["O", 0.9451, 0.9469, 0.564], ["O", 0.0312, 0.9774, 0.7251], ["O", 0.8581, 0.5643, 0.834], ["Ta", 0.4856, 0.2187, 0.5784], ["O", 0.8809, 0.0836, 0.8273], ["Mg", 0.1356, 0.3243, 0.7647], ["Mg", 0.693, 0.1783, 0.7533], ["O", 0.4466, 0.0809, 0.5449], ["O", 0.2693, 0.7303, 0.8885], ["Mg", 0.1873, 0.068, 0.8197]]}, "definitions": "The barrier for holes is the channel's valence edge less the insulator's, and that for electrons is the insulator's conduction edge less the channel's. By our own rule, the glass's valence edge passes over one filled level for every 20 anions, which in oxides usually puts it 0.2 to 0.7 eV under the highest, and with nitrogen can put it further. Its conduction edge passes over up to as many empty levels that are spread over fewer than ten atoms.", "run_times": ["r²SCAN and HSE06 on the channel's crystal in our DFT code (8 atoms): 44 s on 16 vCPUs (Intel Xeon).", "melt, quench and vibrations of the glass with PET-MAD, 6 runs (115 atoms): 2,219 to 2,625 s each on 4 vCPUs (AMD EPYC).", "r²SCAN relaxation of the glass in our DFT code, 6 runs (115 atoms): 159 to 523 s each on 16 vCPUs (AMD EPYC).", "levels of the glass in our DFT code, once with HSE06 and twice with dielectric-dependent PBE0, 6 runs (115 atoms): 299 to 588 s each on 16 vCPUs (AMD EPYC).", "melt and quench of the insulator on the channel with PET-MAD, 10 runs (251 atoms): 782 to 1,534 s each on 16 vCPUs (AMD EPYC, Intel Xeon).", "r²SCAN relaxation of the stack in our DFT code, 10 runs (251 atoms): 276 to 658 s each on 16 vCPUs (AMD EPYC, Intel Xeon)."]}